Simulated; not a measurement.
{"formula": "Cd2Mn2O7", "space_group": "P-1", "property": "magnetic ground state among collinear orders", "method": {"name": "r²SCAN+U (U = 1.7 eV on Mn)", "program": "dft", "known_error": "On oxides and halides with a U in our tests, it told rightly whether a magnet has a net moment or is an antiferromagnet in 158 of 184, missed measured ordered moments by 0.3 μB on average, and gave an order to 10 of 11 that really have none. Its competing phases and elements may have used any of our builds. Put on one zero, their energies agreed within 0.13 meV per atom in nine of ten, but about one magnetic run in fifty ended in another state."}, "notes": ["The moments are spins alone, and a site's is that within a sphere whose radius is about 0.4 of its atom's shortest bond.", "A label such as Mn1 counts that element's sites, in the structure's order.", "In our tests on oxides, the gap in r²SCAN with a U missed measured ones by 0.5 eV on average, and was about as often too wide as too narrow."], "caution": "Some of these results are doubtful; see the notes after them.", "values": {"magnetic_order": "antiferromagnetic", "kind_of_order_is_decided_in_this_method": true, "net_moment_μB_per_formula_unit": 0.0, "site_moments_μB": {"Mn1": [1.67, -1.67], "Mn2": [1.55, -1.55], "O1": [0.07, -0.07]}, "list_of_orders": [{"order": "spins opposed in none of the Mn1–Mn1 pairs at 2.82 Å, all of the Mn2–Mn2 pairs at 4.00 Å, none of the Mn1–Mn2 pairs at 4.21 Å and all of the Mn2–Mn2 pairs at 4.32 Å", "energy_meV_per_magnetic_atom": -2.6}, {"order": "the ground state's order (spins opposed in all of the Mn1–Mn1 pairs at 2.82 Å, all of the Mn2–Mn2 pairs at 4.00 Å, all of the Mn1–Mn2 pairs at 4.21 Å and all of the Mn2–Mn2 pairs at 4.32 Å)", "energy_meV_per_magnetic_atom": -2.4}, {"order": "spins opposed in none of the Mn1–Mn1 pairs at 2.82 Å, all of the Mn2–Mn2 pairs at 4.00 Å, none of the Mn1–Mn2 pairs at 4.21 Å and none of the Mn2–Mn2 pairs at 4.32 Å", "energy_meV_per_magnetic_atom": -1.6}, {"order": "parallel spins", "energy_meV_per_magnetic_atom": 0}]}, "structure": {"cell": {"a": 6.545, "b": 6.844, "c": 6.932, "alpha": 83.6, "beta": 63.35, "gamma": 80.98}, "sites": [["Cd", "2i", 0.2438, 0.3431, 0.3367], ["Cd", "2i", 0.2449, 0.956, 0.7445], ["Mn", "2i", 0.2329, 0.4418, 0.8557], ["Mn", "2i", 0.2889, 0.8386, 0.2469], ["O", "2i", 0.0479, 0.4094, 0.1301], ["O", "2i", 0.1424, 0.67, 0.4274], ["O", "2i", 0.145, 0.9533, 0.1093], ["O", "2i", 0.2537, 0.2872, 0.678], ["O", "2i", 0.3485, 0.0086, 0.3738], ["O", "2i", 0.3813, 0.6382, 0.752], ["O", "2i", 0.4601, 0.288, 0.931]], "relaxed_in": "r²SCAN+U (U = 1.7 eV on Mn)", "starting_structure": "a guess, made by putting other elements into another crystal's structure, and relaxing or resizing it with learned potentials"}, "ground_state": {"method": "r²SCAN+U", "program": "dft", "energy_above_hull_meV_per_atom": 164}, "notes_on_the_results": {"notes": ["By their coarse meshes of k-points, the list's energies can be several meV off.", "Spins are opposed in all of the Mn1–Mn1 pairs at 2.84 Å and in none of the Mn1–Mn2 pairs at 3.23 Å. The spins form (110) layers 0.9 to 1.6 Å apart, two up and two down.", "This is the lowest state found from 35 collinear starts. The list's distances and energies, per Mn, are from rougher runs with fewer k-points, on the structure relaxed from parallel spins. With the two compared states relaxed and with the full k-points, this state lies 3.0 meV per Mn below parallel spins. The order that is lowest in the list has no final run to set against this one, so the pattern of the opposed spins is in doubt. The list leaves out further states, from −1.5 up.", "The electrons with a U may settle in several states, and this is the lowest that a search found in this cell."]}}